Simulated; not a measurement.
{"title": "CH₃* + H* → CH₄(g), at an atom of a step's edge and a top atom bonded to it (C–CH₃ and Si–H) on otherwise H-covered 4H-SiC(0001) with bilayer steps", "sort": "recombinative desorption", "process": "epitaxy on 4H-SiC from the vapour, or its doping, pretreatment or contamination", "equation": "CH₃* + H* → CH₄(g)", "surface": "H-covered 4H-SiC(0001) with bilayer steps: the face that ends in Si, with a strip of the top bilayer, four zigzag chains wide, that runs along ⟨11-20⟩ and repeats every eight. The slab is two atomic layers thinner between the strips. The site is at the edge that ends in atoms with one dangling bond each. At the other edge, a top atom of Si is bonded to the lower terrace, and one of C bears two H. The terraces are far narrower than an off-axis wafer's, and only one of the polytype's two sorts of bilayer is on top. Each dangling bond bears H, except at the reacting site. The site is an atom of a step's edge and a top atom bonded to it (C and Si), of which the first bears CH₃ and the second H. In the equation, * marks a group on the surface.", "series": [{"series": "recombinative desorption, as the reaction changes (crystal: 4H-SiC; face: (0001) with bilayer steps; cover of the other sites: H; site: an atom of a step's edge and a top atom bonded to it)", "what_changes": "the reaction", "here": "CH₃* + H* → CH₄(g), at an atom of a step's edge and a top atom bonded to it (C–CH₃ and Si–H)"}, {"series": "recombinative desorption, as the site changes (reaction: CH₃* + H* → CH₄(g); crystal: 4H-SiC; face: (0001) with bilayer steps; cover of the other sites: H)", "what_changes": "the site", "here": "at an atom of a step's edge and a top atom bonded to it (C–CH₃ and Si–H)"}, {"series": "recombinative desorption, as the face changes (reaction: CH₃* + H* → CH₄(g); crystal: 4H-SiC; cover of the other sites: H; site: an atom of a step's edge and a top atom bonded to it)", "what_changes": "the face", "here": "(0001) with bilayer steps, at an atom of a step's edge and a top atom bonded to it (C–CH₃ and Si–H)"}], "method": {"slab": "The slab has 6 atomic layers, and was built at the bulk's r²SCAN+rVV10 lattice constants. Its lowest two layers are held, as is the underside's ending of H. The top's reconstruction and cover were chosen, and weren't tested against others. For this record DFT relaxed all but the 96 held atoms of the slab's 227 (Si₈₀C₈₁H₆₆), in a periodic cell of 12.30 by 21.30 Å at 90° (2.62 nm²) that is 22.5 Å high.", "dft": "Plane-wave PAW DFT in our DFT code, with a cutoff of 510 eV (around which the plane waves fade out), the single k-point (0.25, 0.25), Gaussian smearing of 0.02 eV and a dipole correction. Each gas is one molecule in a box, at the same cutoff. Structures were converged on r²SCAN+rVV10's own forces, to 0.03 eV/Å unless a doubt says otherwise, by our optimiser, in which a learned potential only chooses the next point. Each energy is then a single point with a search for lower electronic states, magnetic ones included. The values in HSE06-D3(BJ), rev-vdW-DF2, RPBE and ωB97M-V are such single points on r²SCAN+rVV10's structures, and not those methods' own minima or saddles. RPBE has no dispersion term, so can put a state that dispersion binds, as it does a large adsorbed molecule, far too high.", "search": "Paths were searched with the potential PET-MAD (PET-MAD-S 1.6, learned from r²SCAN without spin), with D3(BJ) added. From 2 choices of reacting atoms it relaxed 284 poses with the bonds half made, tried to climb from 6 of them to saddles, and drove the bonds from 30 other starts, and found 18 paths, repeats included. One of the lowest paths was then tried in DFT. A path, or another reaction altogether, may exist.", "zero_point_terms": "They are harmonic, from the vibrations of 13 atoms at and around the reacting bonds, with all the others held. Each is for r²SCAN+rVV10's own states, and needn't suit a method whose value is between others."}, "known_errors": ["This sort of step missed our check against measurements. Against 6 measured barriers to the desorption of H₂ from Si, Ge and diamond, and of HCl and HBr from Ge, with zero-point terms added and the lowest of our mechanisms for each, r²SCAN+rVV10 was off by 0.33 eV on average (15% of their mean size), and too high in 4. On the same structures the error was 0.34 eV (15%) in HSE06-D3(BJ), 0.43 eV (19%) in rev-vdW-DF2, 0.49 eV (21%) in RPBE. Of 8 differences over 0.3 eV between those cases, r²SCAN+rVV10 had the right sign in 8, and was off by 0.63 eV (39%) on average. Most of the references rest on desorption peaks with an assumed prefactor, and are uncertain by about 15%. The largest misses, on diamond, are each for one mechanism. ", "In 94 random steps of this kind, a second search with two to four times the tries found a path more than 0.1 eV lower, or one with no barrier, in 6, where barriers averaged 1.0 eV. Six slower ones hadn't ended, and neither search can find a mechanism that wasn't among its routes.", "On our structures, mostly of non-metals, VASP's single points repeated 133 of r²SCAN+rVV10's barriers to 0.008 eV on average (1% of their mean size), and 159 reaction energies to 0.012 eV (1%). A finer k-mesh moved such values by under 0.01 eV on average (under 1%), and by 0.17 eV at most.", "Energies are electronic ones, extrapolated to no smearing, with no zero-point, thermal or entropy terms and no spin–orbit coupling. They hold for this slab and coverage, and the slab's size wasn't varied for this case."], "reacting_bonds": {"where_the_product's_search_began": "the two groups join and leave", "bonds_to_form": ["C224–H223"], "bonds_to_break": ["C30–C224", "Si15–H223"]}, "outcome": "No path for this step was found, so the barrier is unknown. One search ended thus: “The path has a hump, at which no saddle was found.” The product is the lowest that a separate search with the potential found, relaxed by DFT.", "values": [{"quantity": "barrier", "definition": "No path was found.", "eV": null}, {"quantity": "reaction energy", "definition": "The energy of the products apart less that of the surface before the step. It's negative where the step releases energy. The surface after is the lowest of 2 relaxed forms.", "eV": {"r²SCAN+rVV10": 1.8, "HSE06-D3(BJ)": 1.94, "rev-vdW-DF2": 1.74, "RPBE": 1.1, "ωB97M-V": 1.94}, "agreement": "The slab's 4 methods with dispersion agree on the sign, and span 0.20 eV, or 11% of r²SCAN+rVV10's value. RPBE, without dispersion, has the same sign as r²SCAN+rVV10.", "zero_point_term_to_add_eV": {"r²SCAN+rVV10": -0.08}}], "states": {"about": "All of these are r²SCAN+rVV10's, unless a key names another method. An atom's number is its place in the cell, and a bonded neighbour is any atom within about 1.3 times the sum of the covalent radii, which at a saddle can be a mere contact. Energies count from the surface before the step, with any arriving gas far away. Stiff vibrations are the harmonic ones above 1300 cm⁻¹, of the atoms around the reacting bonds alone. Bader's charges are left out where their basins were doubtful, and on a slab with covalent bonds between like atoms, where their signs can mislead. Löwdin's are on another scale, and are too positive by the electrons that their orbitals miss, as their mean shows. A slab's gap and edges are those of the whole thin slab at its k-points, surface states and underside included, so they aren't the material's own. Those points omit Γ, so they can overstate even the slab's gap, and serve only to compare states. Where a molecule has no bound empty level, its LUMO is a state of its box. The dipole is the whole cell's, and is positive where its positive end is on top.", "in_order": [{"state": "the surface before the step", "is": "a minimum", "energy_eV": 0.0, "lengths_Å": {"C224–H223": 2.9, "C30–C224": 1.56, "Si15–H223": 1.49}, "bonded_neighbours_Å": {"Si15": "H223 1.49, C27 1.87, C30 1.88, C31 1.88", "C30": "C224 1.56, Si14 1.88, Si15 1.88, Si46 1.92", "H223": "Si15 1.49", "C224": "H227 1.09, H225 1.09, H226 1.09, C30 1.56"}, "loewdin_charges_e": {"Si15": 0.98, "C30": -0.73, "H223": -0.11, "C224": -0.44, "mean of all atoms": 0.04}, "gap_eV": {"r²SCAN+rVV10": 3.36, "HSE06-D3(BJ)": 3.98}, "band_edges_from_the_vacuum_eV": {"r²SCAN+rVV10": {"highest_filled": -5.92, "lowest_empty": -2.56}, "HSE06-D3(BJ)": {"highest_filled": -6.31, "lowest_empty": -2.32}}, "dipole_e_Å": -2.35}, {"state": "the surface after the step", "is": "a minimum", "stiff_vibrations_per_cm": [2166, 3041], "bonded_neighbours_Å": {"Si15": "C30 1.73, C31 1.83, C27 1.84", "C30": "Si15 1.73, Si14 1.83, Si46 1.84"}, "loewdin_charges_e": {"Si15": 1.16, "C30": -1.04, "mean of all atoms": 0.04}, "gap_eV": {"r²SCAN+rVV10": 2.05, "HSE06-D3(BJ)": 2.69}, "band_edges_from_the_vacuum_eV": {"r²SCAN+rVV10": {"highest_filled": -5.47, "lowest_empty": -3.43}, "HSE06-D3(BJ)": {"highest_filled": -5.84, "lowest_empty": -3.14}}, "dipole_e_Å": -2.35}, {"state": "the leaving gas", "is": "a molecule of CH₄", "lengths_Å": {"C224–H223": 1.09}, "bonded_neighbours_Å": {"H223": "C224 1.09", "C224": "H227 1.09, H225 1.09, H223 1.09, H226 1.09"}, "loewdin_charges_e": {"H223": 0.21, "C224": -0.65, "mean of all atoms": 0.04}, "homo_lumo_gap_eV": {"r²SCAN+rVV10": 9.74, "HSE06-D3(BJ)": 10.18}}]}, "structures": {"about": "Positions in Å of the reacting groups and the atoms that hold them, with the vacuum along +z. The slab is periodic in its plane, so two bonded atoms may be printed a cell apart. The minima and saddles are r²SCAN+rVV10's.", "the surface before the step": "Si14 3.07 8.72 12.75; Si15 6.15 8.72 12.75; C27 6.15 6.96 12.11; C30 4.61 9.65 12.21; C31 7.68 9.62 12.12; Si46 4.61 9.77 10.30; H223 6.17 8.70 14.24; C224 4.61 10.89 13.16; H225 3.74 11.53 13.03; H226 4.61 10.56 14.20; H227 5.48 11.53 13.02", "the surface after the step": "Si14 3.11 8.79 12.74; Si15 6.09 8.81 12.42; C27 6.16 6.98 12.16; C30 4.60 9.64 12.12; C31 7.69 9.64 12.12; Si46 4.61 9.77 10.28"}, "run_times": ["relaxations with the learned potential PET-MAD and D3(BJ) (227 atoms): 56 s on 8 vCPUs (Intel Xeon).", "search for the step's paths with the learned potential PET-MAD and D3(BJ), 2 runs (227 atoms): 4,820 to 5,999 s each on 16 vCPUs (AMD EPYC, Intel Xeon).", "r²SCAN+rVV10 relaxation in our DFT code, with the learned potential PET-MAD choosing the steps, 3 runs (222 to 227 atoms): 138 to 481 s each on 16 vCPUs (AMD EPYC, Intel Xeon).", "r²SCAN+rVV10 single point in our DFT code, with a search for lower electronic states, 4 runs (222 to 227 atoms): 182 to 530 s each on 16 vCPUs (AMD EPYC, Intel Xeon).", "r²SCAN+rVV10 search for saddles and their ends in our DFT code, with the learned potential PET-MAD choosing the steps, 2 runs (227 atoms): 22,329 to 27,943 s each on 16 vCPUs (AMD EPYC).", "search for the lowest product with the learned potential PET-MAD and D3(BJ) (227 atoms): 302 s on 16 vCPUs (AMD EPYC).", "r²SCAN+rVV10 relaxation of a molecule in our DFT code, with the learned potential PET-MAD choosing the steps (5 atoms): 19 s on 8 vCPUs (AMD EPYC).", "r²SCAN+rVV10 single point of a molecule in our DFT code, with a search for lower electronic states (5 atoms): 25 s on 8 vCPUs (AMD EPYC).", "rev-vdW-DF2 single point of a molecule in our DFT code, with a search for lower electronic states (5 atoms): 17 s on 8 vCPUs (AMD EPYC).", "RPBE single point of a molecule in our DFT code, with a search for lower electronic states (5 atoms): 9 s on 8 vCPUs (AMD EPYC).", "HSE06-D3(BJ) single point of a molecule in our DFT code, with a search for lower electronic states (5 atoms): 22 s on 8 vCPUs (AMD EPYC).", "ωB97M-V single point of a molecule in our DFT code, with a search for lower electronic states (5 atoms): 37 s on 8 vCPUs (AMD EPYC).", "rev-vdW-DF2 single point in our DFT code, with a search for lower electronic states, 2 runs (222 to 227 atoms): 150 to 211 s each on 16 vCPUs (Intel Xeon).", "RPBE single point in our DFT code, with a search for lower electronic states, 2 runs (222 to 227 atoms): 97 to 109 s each on 16 vCPUs (Intel Xeon).", "HSE06-D3(BJ) single point in our DFT code, with a search for lower electronic states (227 atoms): 1,278 s on 16 vCPUs (Intel Xeon).", "a run of our DFT code that needed more memory (227 atoms): 2,186 s on 16 vCPUs (Intel Xeon).", "ωB97M-V single point in our DFT code, with a search for lower electronic states (227 atoms): 1,450 s on 32 vCPUs (AMD EPYC).", "HSE06-D3(BJ) single point in our DFT code, with a search for lower electronic states (222 atoms): 24 s on one H100.", "ωB97M-V single point in our DFT code, with a search for lower electronic states (222 atoms): 88 s on one H100.", "r²SCAN+rVV10 force constants by finite differences in our DFT code, 2 runs (222 to 227 atoms): 1,174 to 1,261 s each on 16 vCPUs (AMD EPYC, Intel Xeon).", "r²SCAN+rVV10 force constants by finite differences in our DFT code (5 atoms): 90 s on 8 vCPUs (AMD EPYC)."]}